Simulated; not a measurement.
{"formula": "Li2Ti2(PO4)3", "space_group": "Pbcn", "property": "refractive index and optical absorption", "method": {"name": "r²SCAN+U by independent particles, moved to HSE06's gap, without excitons, local fields, phonons or spin–orbit coupling", "program": "dft", "known_error": "Our tests don't cover a spectrum that fails its checks."}, "notes": ["HSE06 can hold up moments and open a false gap in a compound that is really a metal, as many with one d electron or a mixed valence are.", "The remaining notes are on the crystal's structure and ground state.", "r²SCAN+U can choose the wrong magnetic order, or give one to a crystal that really has none.", "A U can give moments to a compound with one d electron that really has none, as it does the metal SrVO₃, and VO₂, whose ions really pair."], "caution": "Some of these results are doubtful; see the notes after them.", "structure": {"cell": {"a": 12.077, "b": 8.62, "c": 8.664}, "sites": [["Li", "8d", 0.1834, 0.2154, 0.2234], ["Ti", "8d", 0.1124, 0.2533, 0.5378], ["P", "4c", 0, 0.4593, 0.25], ["P", "8d", 0.1465, 0.1048, 0.896], ["O", "8d", 0.0295, 0.1543, 0.9412], ["O", "8d", 0.0658, 0.4423, 0.6364], ["O", "8d", 0.0826, 0.3528, 0.3341], ["O", "8d", 0.1568, 0.0725, 0.3945], ["O", "8d", 0.1758, 0.1665, 0.7339], ["O", "8d", 0.2269, 0.1732, 0.0158]], "relaxed_in": "r²SCAN+U (U = 1.4 eV on Ti)", "starting_structure": "a measured one from the Crystallography Open Database"}, "values": {"refractive_index_at_589_nm": null, "onset_of_direct_absorption_at_1_per_μm_eV": null}, "ground_state": {"method": "r²SCAN+U", "program": "dft", "energy_above_hull_meV_per_atom": 0, "magnetic_order": "ferromagnetic", "kind_of_order_is_decided_in_this_method": false}, "notes_on_the_results": {"notes": ["The unshifted direct gap is under 0.15 eV. The dipoles grow as one over that gap, and a shift doesn't shrink them, so the absorption near the edge can be far too high. So none of the figures in these notes is given as a value.", "Optical spectrum by independent particles, in the DFT code with r²SCAN+U, without excitons, local fields, phonons or spin–orbit coupling. Every transition is moved up by 0.18 eV, which makes the least direct gap 0.29 eV, as in HSE06. That is also its band gap.", "The transition across r²SCAN+U's least direct gap, at Γ, is forbidden or nearly so: its Kane energy 2|p|²/m is under 0.01 eV. No transition at that point up to 3.0 eV higher has a mean Kane energy of 1 eV.", "Averaged over polarisations, absorption reaches 1 per μm (10⁴ cm⁻¹) at 0.34 eV, which is 0.05 eV above the band gap of 0.29 eV, and 10 per μm at 0.42 eV. At 589 nm (2.10 eV) there is none.", "Some polarisation reaches 1 per μm at 0.33 eV, and at 0.41 eV all of them do, a spread of 0.08 eV. By axis, it is first reached at 0.37 eV along a, 0.41 eV along b and 0.33 eV along c.", "Up to 7 eV, the mean ε₂, smoothed by 0.1 eV, has peaks of 16 at 0.5 eV, 0.27 at 1.4 eV, 0.54 at 3.7 eV and 2.6 at 4.8 eV.", "With the ions held, the mean permittivity is 9.47 in the static limit, for a long-wave index of 3.08 and a birefringence of 2.071. At 589 nm the mean refractive index is 1.74 (1.75 along a, 1.84 along b and 1.64 along c), with a birefringence of 0.202. That photon's energy lies above the direct gap, so the index there is the real part of a complex one, and can change fast with the wavelength. The mean index rises by 0.1116 from 656 to 486 nm, for an Abbe number of 6.7, which doesn't count, since the crystal absorbs at or near those wavelengths.", "Sunlight (AM1.5G) offers 69.0 mA/cm² above the band gap of 0.29 eV, of which a film 500 nm thick on a mirror, with no reflection at its front, absorbs 23.3. With only the radiative loss of a perfect absorber with that gap, the film's efficiency would be 1.1%.", "The shift exceeds the gap that it corrects, so the strength of the absorption near the edge is uncertain. In a magnet one shift for all transitions is crude, and those within an ion's own shell, which colour many such crystals, are missing.", "The remaining notes are on the crystal's structure and ground state.", "The magnetic order is undecided, since the lowest states are too close to rank with confidence."]}, "run_times": {"this_property": ["HSE06 single point with band energies, 3 runs (76 atoms, 8 k-points, bands at 4 k-points, spin-polarised): 2.0 to 2.4 min each on 32 vCPUs (AMD EPYC), summing to 6.5 min.", "PBEsol+U single point, 2 runs (76 atoms, 4 k-points, spin-polarised): 73 to 77 s each on 4 vCPUs (AMD EPYC).", "PBEsol+U search for the lowest filling of the orbitals (76 atoms, 4 k-points, spin-polarised, light settings): 5.1 min on 16 vCPUs (AMD EPYC).", "r²SCAN+U single point with independent-particle optics (76 atoms, 72 k-points, 36-point k-mesh for the optics, 479 bands, k·p interpolation between the k-points, spin-polarised): 3.4 min on 16 vCPUs (AMD EPYC).", "r²SCAN+U single point with independent-particle optics (76 atoms, 72 k-points, 1 k-point for the optics, 125 empty bands, spin-polarised): 4.0 min on 16 vCPUs (AMD EPYC).", "Together these used 6.9 vCPU-hours."]}}